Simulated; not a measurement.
{"formula": "Ba4Co3NbO12", "space_group": "P1", "property": "lattice thermal conductivity", "of": {"temperature_K": 600}, "method": {"name": "the phonons' Boltzmann equation with three-phonon, four-phonon and isotope scattering but none by spins, and wave-like tunnelling between branches, on forces from r²SCAN+U", "program": "The DFT code, phono3py 4.13 and FourPhonon 1.3, with our own scripts for the force constants", "known_error": "Our test against measurement left out runs that failed such a check."}, "notes": ["The crystal is taken as perfectly ordered, and any mixing of its elements on one kind of site, as in a solid solution, would usually lower the conductivity, and greatly if their masses differ widely.", "The forces are those of the antiferromagnetic state that was calculated, at 0 K. Heat that the spins carry is left out, and so is their scattering of phonons. That scattering would lower the lattice's part, above all where the spins are disordered. In our test at 300 K, MnF₂, MnO and MnTe, and NiO and Fe₂O₃ with a U, came out at 0.7 to 1.4 times their measured conductivities, but Cr₂O₃ at 3.4 times.", "An element's sites are numbered in the order in which the structure lists them.", "Wavevectors q are in the reciprocal axes of the conventional cell.", "The remaining notes are on the crystal's structure and ground state.", "In our tests on oxides, the gap in r²SCAN with a U missed measured ones by 0.5 eV on average, and was about as often too wide as too narrow.", "r²SCAN+U can choose the wrong magnetic order, or give one to a crystal that really has none.", "With a U, an order of the d orbitals can distort a crystal far more than it really does."], "caution": "Some of these results are doubtful; see the notes after them.", "values": {"conductivity_W_per_m_K": null}, "structure": {"cell": {"a": 5.66, "b": 5.664, "c": 9.822, "alpha": 73.47, "beta": 89.92, "gamma": 60.08}, "sites": [["Ba", "1a", 0, 0, 0], ["Ba", "1a", 0.1548, 0.6912, 0.4669], ["Ba", "1a", 0.5828, 0.8343, 0.7511], ["Ba", "1a", 0.7429, 0.517, 0.2251], ["Co", "1a", 0.2805, 0.4366, 0.847], ["Co", "1a", 0.3731, 0.2558, 0.1128], ["Co", "1a", 0.461, 0.0816, 0.377], ["Nb", "1a", 0.8696, 0.261, 0.6086], ["O", "1a", 0.0349, 0.4954, 0.9772], ["O", "1a", 0.0762, 0.8477, 0.734], ["O", "1a", 0.0808, 0.3484, 0.7368], ["O", "1a", 0.1596, 0.1786, 0.4912], ["O", "1a", 0.2703, 0.0256, 0.2412], ["O", "1a", 0.2714, 0.4618, 0.2393], ["O", "1a", 0.4698, 0.4933, 0.9791], ["O", "1a", 0.472, 0.0557, 0.9826], ["O", "1a", 0.5708, 0.3488, 0.7377], ["O", "1a", 0.6618, 0.1775, 0.4924], ["O", "1a", 0.6634, 0.673, 0.4939], ["O", "1a", 0.7105, 0.0233, 0.2427]], "relaxed_in": "r²SCAN+U (U = 2.3 eV on Co)", "starting_structure": "a guess, made by putting other elements into another crystal's structure, and relaxing or resizing it with learned potentials"}, "ground_state": {"method": "r²SCAN+U", "program": "dft", "energy_above_hull_meV_per_atom": 0, "magnetic_order": "antiferromagnetic"}, "notes_on_the_results": {"notes": ["Those differ slightly, which adds to the error of any difference between the runs, and can by itself fail a check.", "The conductivity isn't settled, since the fitted force constants miss the cubic forces by 27.2%, where the limit is 25%. That is a failure of the fit, which in a magnet or a metal can come of the electrons changing their state as the atoms move.", "The solution itself came to 3.18 W/(m K), as a mean over directions. That and the figures below may be far off, and count as no values. The force constants were fitted to the forces in 142 randomly displaced supercells, with Born charges found by perturbation theory with PBEsol+U, on the crystal as relaxed in that, with a U of 3.32 eV on Co.", "By direction, the solution came to 2.95 W/(m K) along a, 3.03 along b and 3.46 along c, and its principal values are 2.95, 3.04 and 3.54. The lowest lies 6° from a.", "The heat capacity is 3.01 MJ/(m³ K). In displacements as large as classical thermal motion's, the cubic forces are 21% of the harmonic ones. The strongest bonds set that figure, which says little of a loosely held atom. Over all the modes, most of which carry little heat, the phonons' widths are on average 3.4% of their frequencies. Four-phonon collisions make 6% of the scattering of those that carry the heat.", "Half of the heat is carried by phonons below 58 cm⁻¹, and nine tenths below 234, in a spectrum that reaches 788 and whose widest gap runs from 693 to 772. Half is carried by free paths of over 22 nm, in modes that hold 0.57% of the heat capacity. Half is carried by phonons that are faster than 2.9 km/s, and half by those that live longer than 6.6 ps. These medians follow whichever modes still carry the heat, so more scattering can raise them.", "By frequency, in steps of 50 cm⁻¹ from zero, the shares of the heat are 40, 34, 8, 6, 4, 3 and 2%, with 4% above 350. By branch, counted from the lowest at each wavevector, the first 6 carry 21, 22, 23, 2, 3 and 2%, and the other 54 together 27%.", "These are the 8 modes with the largest shares of the heat on this mesh of 405 wavevectors, each with its number of equivalent wavevectors, its frequency, speed and lifetime, and their joint share: branch 3 at q = (0, 0, 1/5), ×2, 46 cm⁻¹, 5.8 km/s, 18 ps, 3.4%; branch 3 at q = (1/9, 1/9, 0), ×2, 46 cm⁻¹, 5.7 km/s, 15 ps, 2.9%; branch 3 at q = (1/9, 0, 0), ×2, 46 cm⁻¹, 5.7 km/s, 14 ps, 2.7%; branch 3 at q = (0, 1/9, 0), ×2, 47 cm⁻¹, 5.6 km/s, 14 ps, 2.4%; branch 3 at q = (0, 1/9, 1/5), ×2, 51 cm⁻¹, 5.5 km/s, 12 ps, 2.1%; branch 1 at q = (0, 1/9, 0), ×2, 25 cm⁻¹, 3.6 km/s, 20 ps, 1.5%; branch 3 at q = (1/9, 0, −1/5), ×2, 54 cm⁻¹, 5.3 km/s, 9.7 ps, 1.4%; branch 2 at q = (0, 1/9, 0), ×2, 28 cm⁻¹, 3.4 km/s, 21 ps, 1.4%. The modes nearest Γ also stand for the longer waves that the mesh misses, so their shares, and those of the lowest frequencies, depend on the mesh.", "It would be 5% higher without four-phonon scattering, the same with one isotope of each element, and the same by relaxation times, which treat every collision as resisting the flow. Tunnelling between modes gives 22% of it, or 0.69 W/(m K), which is left out of the shares of the heat above. Our own correction for the longest sound waves, which phono3py's mesh samples poorly, gives 12% of the conductivity. In grains of 100 nm, whose walls scatter every phonon, it is 2.60 W/(m K), or 82% as much. That includes 0.69 W/(m K) of tunnelling, which was calculated again with the walls' scattering added to the modes' widths. Of the heat in those grains, tunnelling aside, half is carried below 70 cm⁻¹ and nine tenths below 264, and the lowest three branches carry 58%. With tunnelling, the conductivity within such a grain is 2.40 W/(m K) along a, 2.45 along b and 2.87 along c. Tunnelling isn't calculated again for the mean values without four-phonon scattering and with one isotope of each element, but is held at 0.69 W/(m K).", "By the fitted force constants, the lowest optical mode at Γ is 93 cm⁻¹, moving the atoms mostly along b, with 83% of its kinetic energy on Ba (38% on Ba4 and 20% on Ba3); and the lowest mode of the waves that double the cell, at q = (0, 0, 1/2), is 45 cm⁻¹, moving the atoms mostly along b, with 51% of its kinetic energy on Ba (22% on Ba2 and 21% on Ba3), 21% on O, 16% on Nb and 13% on Co. A mode can be low because its atoms are heavy, so these shares needn't show which atom is held most loosely.", "A separate calculation of its harmonic spectrum, by frozen waves, found no imaginary mode at its own wavevectors.", "The remaining notes are on the crystal's structure and ground state.", "The crystal's structure is within 0.1 Å of space group R3m.", "The crystal's relaxation began in space group R-3m with 20 atoms in the primitive cell, and didn't keep that symmetry."]}, "run_times": {"this_property": ["Drawing of randomly displaced supercells: 11 s on 4 vCPUs (Intel Xeon).", "r²SCAN+U single point, 140 runs (spin-polarised): from 2.8 min (120 atoms, 4 k-points) to 29 min (200 atoms, 9 k-points) on 16 vCPUs, summing to 24 h.", "r²SCAN+U single point, with its SCF unconverged, 5 runs (spin-polarised): from 30 min (160 atoms, 3 k-points) to 69 min (160 atoms, 6 k-points) on 16 vCPUs (AMD EPYC), summing to 3.5 h.", "r²SCAN+U single point, with its SCF unconverged (200 atoms, 4 k-points, spin-polarised): 31 min on 32 vCPUs (Intel Xeon).", "r²SCAN+U single point, 6 runs (spin-polarised): from 59 min (120 atoms, 2×2×2 k-mesh) to 3.2 h (160 atoms, 6 k-points) on 32 vCPUs, summing to 14 h.", "PBEsol+U single point, 3 runs (40 atoms, spin-polarised): from 21 s (16 k-points) to 97 s (96 k-points) on 16 vCPUs (AMD EPYC), summing to 2.6 min.", "PBEsol+U search for the lowest filling of the orbitals (40 atoms, 6 k-points, spin-polarised, light settings): 7.5 min on 4 vCPUs (AMD EPYC).", "PBEsol+U relaxation, 2 runs (40 atoms, spin-polarised): 81 s (84 k-points, 2 steps) and 2.7 min (45 k-points, 12 steps) on 16 vCPUs (AMD EPYC).", "PBEsol+U single point with band energies, 2 runs (40 atoms, 84 k-points, spin-polarised): 98 s (bands at 53 k-points) and 3.2 min (bands at 170 k-points) on 16 vCPUs (AMD EPYC).", "PBEsol+U DFPT permittivity and Born charges with their ground state (40 atoms, 84 k-points, 128-point k-mesh for the field's response in a reduced basis, spin-polarised): 22 min on 32 vCPUs (Intel Xeon).", "phono3py and FourPhonon, phonon Boltzmann transport with three-phonon scattering and randomly sampled four-phonon processes, after a fit of force constants to given forces (20 atoms, 405 three-phonon q-points): 73 min on 16 vCPUs (AMD EPYC).", "Together these used 940 vCPU-hours."]}}